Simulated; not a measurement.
{"formula": "PrAgAl2", "space_group": "R-3m", "property": "electric field gradients and quadrupole couplings", "method": {"name": "r²SCAN", "program": "our DFT code", "known_error": "In our tests on 74 crystals, 83 quadrupole couplings of various elements lay typically 10% from the measured ones, and within 25% four times in five, though small ones can be far off."}, "notes": ["The gradients are for atoms at rest. Vzz is the tensor's principal value of largest size. A coupling is the size of eQVzz/h, for the isotope's tabulated quadrupole moment Q (Stone, IAEA, INDC(NDS)-0833, 2021). A site's number counts its element's sites in the structure's order.", "In our tests on five metals of lanthanides with 4f in the core, each relaxed in both codes, our DFT code's and VASP's gradients at atoms other than the lanthanide and Pt differed by up to a quarter, and small ones and their asymmetries by more.", "Any hyperfine field from the 4f moments of Pr is left out.", "The remaining notes are on the crystal's structure and ground state.", "Pr is calculated as trivalent, with its 4f electrons held in the core, so their moment and levels are left out. Its PAW file is pslibrary's, regenerated with an added f projector that was set by agreement with VASP."], "caution": "Some of these results are doubtful; see the notes after them.", "values": {"sites": {"Pr1": {"Vzz_1e21_V_per_m2": null}, "Pr2": {"Vzz_1e21_V_per_m2": null}, "Ag1": {"Vzz_1e21_V_per_m2": 1.06, "asymmetry": 0.0}, "Ag2": {"Vzz_1e21_V_per_m2": -5.81, "asymmetry": 0.0}, "Al": {"Vzz_1e21_V_per_m2": 1.16, "asymmetry": 0.02, "Vzz_axis": "at 65° to its shortest bond (to Ag)", "isotope": "27Al", "quadrupole_coupling_size_MHz": 4.11, "highest_NQR_line_MHz": 1.23}}}, "structure": {"cell": {"a": 5.669, "c": 26.866}, "sites": [["Pr", "3a", 0, 0, 0], ["Pr", "6c", 0, 0, 0.1415], ["Ag", "3b", 0, 0, 0.5], ["Ag", "6c", 0, 0, 0.3353], ["Al", "18h", 0.1641, 0.8359, 0.2512]], "relaxed_in": "r²SCAN", "starting_structure": "a calculated one from the Materials Project"}, "ground_state": {"method": "r²SCAN", "program": "our DFT code", "energy_above_hull_meV_per_atom": 16, "magnetic_order_without_4f_moments": "none"}, "notes_on_the_results": {"notes": ["In 10²¹ V/m², Vzz comes out as +7.04 (asymmetry 0.00) at Pr1 and +0.97 (asymmetry 0.00) at Pr2. That isn't given as a value, since the 4f electrons are frozen as a round shell, which leaves out their own gradient.", "Among the atoms of Al, Vzz lies along 3 different directions.", "By Löwdin's projections, Al's p orbital along the axis of Vzz holds 0.72 electrons, and the two across it 0.86 each on average. These counts move charge from anions to cations, so they compare only between sites with like neighbours, and to about 0.03 electron. In our tests an imbalance of under 0.2 electron followed the gradient poorly.", "At Ag1 and Ag2, a coarser mesh of k-points may change the gradient by up to a quarter, or by 0.04 × 10²¹ V/m² where it is small."]}, "run_times": {"this_property": ["Our DFT code, r²SCAN single point with electric field gradients (12 atoms, 864 k-points): 12 s on 16 vCPUs (AMD EPYC).", "Our DFT code, r²SCAN single point with electric field gradients (12 atoms, 392 k-points): 17 s on 4 vCPUs (AMD EPYC).", "Our DFT code, r²SCAN single point (12 atoms, 392 k-points): 29 s on 4 vCPUs (AMD EPYC).", "Together these used 6.3 vCPU-minutes."]}}